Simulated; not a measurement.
{"formula": "AuSn", "space_group": "P6_3/mmc", "property": "relaxed structure and ground state", "method": {"name": "AM05", "program": "VASP 6.6.1", "in_general": "The crystal is relaxed with density functional theory in VASP, a plane-wave PAW code, using AM05, a GGA functional, with spin. DFT starts from a learned potential's guess (PET-MAD or PET-OMat) where that lies near the starting structure, and from the starting structure too where the guess goes far. A few collinear magnetic orders are tried wherever a moment survives, and the relaxation keeps the starting symmetry unless such an order lowers it. All this is at 0 K, for perfectly ordered crystals, without zero-point energy, spin–orbit coupling, a Hubbard U or long-range dispersion forces. VASP gives the energies, forces and stresses, and our own optimiser moves the atoms and the cell, with the stress corrected for the finite cutoff."}, "values": {"volume_Å3_per_atom": 22.54, "density_g_per_cm3": 11.63, "formation_energy_eV_per_atom": -0.195, "band_gap_eV": 0.0, "magnetic_order": "none"}, "structure": {"cell": {"a": 4.331, "c": 5.549}, "sites": [["Au", "2a", 0, 0, 0], ["Sn", "2c", "1/3", "2/3", 0.25]], "relaxed_in": "AM05", "starting_structure": "a measured one from the Crystallography Open Database", "before_relaxation": {"space_group": "P6_3/mmc", "cell": {"a": 4.323, "c": 5.523}, "sites": [["Au", "2a", 0, 0, 0], ["Sn", "2c", "1/3", "2/3", 0.25]]}}, "measured": ["Measured at an unlisted temperature: a = 4.323 Å and c = 5.523 Å (Zeitschrift für Physikalische Chemie, Abteilung B: Chemie der Elementarprozesse, Aufbau der Materie 14, 91, 1931; COD 1510301). Cells that old were often given in kX units, and so may be 0.2% too short. The relaxed volume is 0.8% larger."], "notes_on_the_results": {"notes": ["Relaxed AuSn: space group P6_3/mmc, 4 atoms in the primitive cell, 22.54 Å³ per atom, 11.63 g/cm³", "Neighbours: Au has 2 Au at 2.77 Å and 6 Sn at 2.86 Å. Sn has 6 Au at 2.86 Å. The shortest Sn–Sn distance is 3.74 Å.", "Formation energy: −0.195 eV per atom, from fcc Au (space group Fm-3m) and grey Sn (space group Fd-3m).", "Magnetism: no moments. No lower state came from starting with parallel spins.", "Band gap (AM05): none, so it is a metal. The density of states at the Fermi level, averaged over about 0.1 eV, is 0.33 per eV per atom."]}, "run_times": {"this_calculation": ["VASP, AM05 single point, 3 runs (4 atoms, light settings): from 15 s (384 k-points) to 26 s (384 k-points, spin-polarised) on 16 vCPUs (Intel Xeon), summing to 58 s.", "The learned potential PET-OMat, finite-difference Hessian to precondition DFT's relaxation, 2 runs (4 atoms): 8 to 9 s each on 4 vCPUs (Intel Xeon).", "VASP, AM05 relaxation, 2 runs (4 atoms): 76 s (294 k-points, 4 steps) and 89 s (1,440 k-points, 3 steps) on 16 vCPUs (AMD EPYC).", "VASP, AM05 single point with band energies (4 atoms, 567 k-points, bands at 114 k-points): 51 s on 16 vCPUs (AMD EPYC).", "Together these used 74 vCPU-minutes."]}}